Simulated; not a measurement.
{"formula": "Na6TiBr8", "space_group": "R-3m", "property": "refractive index and optical absorption", "method": {"name": "r²SCAN+U+rVV10 by independent particles, moved to HSE06's gap, without excitons, local fields, phonons or spin–orbit coupling", "program": "dft", "known_error": "We have no test on magnets, and in our tests on 54 other crystals with direct gaps over 1.2 eV, it missed the refractive index measured below the gap by 3% on average."}, "notes": ["In a magnet one shift for all transitions is crude, and those within an ion's own shell, which colour many such crystals, are missing.", "The onsets share the error of HSE06's gap. In our tests on 44 magnetic insulators of 3d metals, HSE06 missed the measured gap, mostly an edge of absorption, by 0.7 eV on average, and was usually too wide.", "Coordinates of k are in the reciprocal axes of the conventional cell.", "The remaining notes are on the crystal's structure and ground state.", "In our tests on five chlorides and bromides, the gap in r²SCAN with a U was up to 1.5 eV too narrow.", "r²SCAN+U+rVV10 can choose the wrong magnetic order, or give one to a crystal that really has none.", "With a U, an order of the d orbitals can distort a crystal far more than it really does."], "caution": "The crystal's structure or ground state is in some doubt; see the notes after the results.", "structure": {"cell": {"a": 8.303, "c": 20.233}, "sites": [["Na", "9d", 0.5, 0, 0.5], ["Na", "9e", 0.5, 0, 0], ["Ti", "3a", 0, 0, 0], ["Br", "6c", 0, 0, 0.2499], ["Br", "18h", 0.1565, 0.8435, 0.078]], "relaxed_in": "r²SCAN+U+rVV10 (U = 1.4 eV on Ti)", "starting_structure": "a calculated one, made by putting other elements into a structure from the Materials Project or the Crystallography Open Database and relaxing it with the learned potential PET-OMat"}, "values": {"refractive_index_at_long_wavelengths": 1.72, "electronic_permittivity": 2.95, "refractive_index_at_589_nm": 1.75, "abbe_number": 34, "onset_of_direct_absorption_at_1_per_μm_eV": 5.26, "onset_above_band_gap_eV": 2.39, "onset_of_direct_absorption_at_10_per_μm_eV": 5.88, "direct_absorption_at_589_nm_per_μm": 0, "efficiency_of_an_ideal_solar_cell_0.5_μm_thick_by_direct_absorption_percent": 0.5}, "ground_state": {"method": "r²SCAN+U+rVV10", "program": "dft", "energy_above_hull_meV_per_atom": 6, "magnetic_order": "ferromagnetic", "kind_of_order_is_decided_in_this_method": false}, "notes_on_the_results": {"notes": ["Every transition is moved up by 0.58 eV, which makes the least direct gap 2.98 eV, as in HSE06. The band gap in HSE06 is 2.87 eV, and without phonons nothing is absorbed between the two.", "The transition across r²SCAN+U+rVV10's least direct gap, at the zone-boundary point k = (0, 0.5, 1), is forbidden or nearly so: its Kane energy 2|p|²/m is under 0.01 eV. No transition at that point up to 3.0 eV higher has a mean Kane energy of 1 eV.", "Direct absorption that is under 1 per μm, but can still matter in a thick piece, begins at the least direct gap of 2.98 eV.", "The polarisations' onsets lie close together: their spread, from where one reaches 1 per μm to where all do, is 0.02 eV.", "Up to 10 eV, the mean ε₂, smoothed by 0.1 eV, has peaks of 3.8 at 8.1 eV and 5.4 at 9.1 eV.", "Sunlight (AM1.5G) offers 2.6 mA/cm² above the band gap of 2.87 eV, of which a film 500 nm thick on a mirror, with no reflection at its front, absorbs 0.2 by direct transitions. With only the radiative loss of a perfect absorber with that gap, a film's efficiency would be 0.5%.", "The remaining notes are on the crystal's structure and ground state.", "The crystal's structure is within 0.1 Å of space group Fm-3m.", "The crystal's relaxation began in space group Fm-3m with 15 atoms in the primitive cell, and didn't keep that symmetry.", "The magnetic order is undecided, since the lowest states are too close to rank with confidence. The spins lie 8.3 Å or more apart and hardly couple, so they would be paramagnetic at all but the lowest temperatures.", "The gap depends on the order: in r²SCAN+U+rVV10 and on the same k-points, another state, with opposed spins and no net moment, has a gap that is 0.08 eV wider."]}, "run_times": {"this_property": ["HSE06 single point with band energies (15 atoms, 16 k-points, bands at 2 k-points, spin-polarised): 52 s on 16 vCPUs (Intel Xeon).", "r²SCAN+U+rVV10 single point with independent-particle optics (15 atoms, 128 k-points, 140 bands, k·p interpolation between the k-points, spin-polarised): 30 s on 16 vCPUs (Intel Xeon).", "r²SCAN+U+rVV10 single point with independent-particle optics (15 atoms, 128 k-points, 1 k-point for the optics, 33 empty bands, spin-polarised): 43 s on 16 vCPUs (Intel Xeon).", "Together these used 33 vCPU-minutes."]}}